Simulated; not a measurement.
{"subject": "Segregation of Cl in place of Ni to the (111) twin boundary of NiSi (MnP type)", "series": ["Guests in place of Ni at the (111) twin boundary of NiSi (MnP type), in which the guest changes", "Cl in place of Ni at the grain boundaries of NiSi (MnP type), in which the boundary changes"], "method": "Plane-wave PAW r²SCAN, at a cutoff of 480 eV, with no spin–orbit coupling, zero-point energy or entropy. The periodic cell has 240 sites and one guest for every 1.14 nm² of the boundary, 10.1 Å from its images. Its size is fixed, and its second boundary, whose atoms are held, is 12.7 Å away. The learned potential PET-MAD proposed forms at the boundary from 43 starts. r²SCAN relaxed 6 of those forms, mostly the likeliest to be lowest. The perfect crystal, in a cell of 96 sites, was searched likewise. Throughout, the perfect crystal included, the guest replaces one Ni atom. It may prefer another sort of site, which isn't compared here. A guest beside a vacancy wasn't tried, and a large one may lie lower there. Relaxations ran to 0.015 eV/Å, looser than the program's default, on 4 k-points with a Gaussian smearing of 0.25 eV. Each energy is a single point on 21 k-points, at a smearing of 0.15 eV, with a search for lower electronic states, extrapolated to no smearing. In those the program solves a few k-points and interpolates to the rest, which isn't its default, and the search's trials take a coarser mesh. The other cells' meshes are about as dense. The other methods are such single points on r²SCAN's lowest structures, scaled to their own volume of NiSi: PBEsol (390 eV, lengths × 0.9978) and RPBE (390 eV, lengths × 1.0162). Neighbours are an element's atoms up to 1.25 times as far as its nearest. A segregation energy is a form's energy less that of the guest's lowest form in the perfect crystal, so a negative one means that the boundary binds it. Whether the guest would dissolve or precipitate isn't tested.", "known_errors": "In our tests on 6 cases in conducting compounds, twice the area moved the lowest segregation energy by 0.03 eV on average (3% of the mean size, and at most 0.05 eV), and the change in the work of separation by 0.02 eV on average (2% of the mean size, and at most 0.03 eV). Harder searches on other potentials found a form over 0.05 eV lower, in the bulk or at the boundary, in 1 of 20 random cases, and on the faces in 1 of 20. The wider cells were of NiAl, RuAl and TiN, the searches were in those, ZrN and TaN, and neither had a silicide or an antisite.", "lab_check": "Too few measurements could be compared to pass or fail our segregation energies in conducting compounds. Against the only one, a loosely measured free energy in NiAl, r²SCAN bound the guest too strongly, by 438% of the measured size.", "clean_boundary": {"method": "r²SCAN", "crystal": "MnP type", "disorientation_deg": 83.43, "energy_J_m2": 0.748, "excess_volume_A": 0.21, "work_of_separation_J_m2": 3.09, "roomiest_hole_radius_A": 2.15, "roomiest_hole_radius_in_the_bulk_A": 1.93, "repeat_in_coincidence_cells": 1, "found_by": "A search of 1,863 trials on interatomic potentials, ranked by the learned PET-MAD, varied the grains' slide, the boundary's number of atoms and its repeat, at the crystal's composition. r²SCAN relaxed the lowest candidates, and this is the lowest of those that ended soundly, or the simplest that ties with it."}, "in_the_perfect_crystal": [{"form": "in place of Ni", "r²SCAN": {"site_without_the_guest": {"neighbours": "6 Si at a mean 2.34 Å and 4 Ni at a mean 2.67 Å", "Voronoi_volume_A3": 11.5}, "guest_off_that_site_A": 0.72, "guest_to_neighbours_A": {"Ni": [2.16], "Si": [2.28, 2.28, 2.74]}, "guest_Voronoi_volume_A3": 15.2, "largest_move_of_the_host_A": 0.9, "guest_Bader_charge_e": -0.89}}], "at_the_boundary": [{"form": "in place of Ni, on the plane (the roomiest site)", "such_places_per_nm2": 2.63, "r²SCAN": {"site_without_the_guest": {"neighbours": "6 Si at a mean 2.43 Å and 5 Ni at a mean 2.81 Å", "Voronoi_volume_A3": 12.9}, "guest_off_that_site_A": 0.8, "guest_to_neighbours_A": {"Ni": [2.29, 2.29], "Si": [2.3, 2.3, 2.8, 2.81]}, "guest_Voronoi_volume_A3": 15.4, "largest_move_of_the_host_A": 0.48, "guest_Bader_charge_e": -0.86, "segregation_energy_eV": -1.81}}, {"form": "in place of Ni, 1.1 Å from the plane", "such_places_per_nm2": 5.25, "r²SCAN": {"site_without_the_guest": {"neighbours": "5 Si at a mean 2.33 Å and 5 Ni at a mean 2.75 Å", "Voronoi_volume_A3": 12.7}, "guest_off_that_site_A": 0.74, "guest_to_neighbours_A": {"Ni": [2.21], "Si": [2.25, 2.57, 2.72]}, "guest_Voronoi_volume_A3": 15.8, "largest_move_of_the_host_A": 0.47, "guest_Bader_charge_e": -0.76, "segregation_energy_eV": -1.75}}, {"form": "in place of Ni, 0.6 Å from the plane", "such_places_per_nm2": 5.25, "r²SCAN": {"site_without_the_guest": {"neighbours": "5 Si at a mean 2.29 Å and 5 Ni at a mean 2.76 Å", "Voronoi_volume_A3": 11.9}, "guest_off_that_site_A": 1.23, "guest_to_neighbours_A": {"Si": [2.13], "Ni": [2.22, 2.26]}, "guest_Voronoi_volume_A3": 14.7, "largest_move_of_the_host_A": 0.45, "guest_Bader_charge_e": -0.83, "segregation_energy_eV": -1.47}}, {"form": "in place of Ni, on the plane", "such_places_per_nm2": 2.63, "r²SCAN": {"site_without_the_guest": {"neighbours": "6 Si at a mean 2.31 Å and 5 Ni at a mean 2.93 Å", "Voronoi_volume_A3": 11.6}, "guest_off_that_site_A": 0.79, "guest_to_neighbours_A": {"Si": [2.2, 2.2, 2.68, 2.69]}, "guest_Voronoi_volume_A3": 16.5, "largest_move_of_the_host_A": 0.47, "guest_Bader_charge_e": -0.96, "segregation_energy_eV": -0.84}}, {"form": "in place of Ni, 2.6 Å from the plane", "such_places_per_nm2": 5.25, "r²SCAN": {"site_without_the_guest": {"neighbours": "6 Si at a mean 2.33 Å and 4 Ni at a mean 2.73 Å", "Voronoi_volume_A3": 11.6}, "guest_off_that_site_A": 0.83, "guest_to_neighbours_A": {"Ni": [2.15], "Si": [2.29, 2.44, 2.55, 2.64]}, "guest_Voronoi_volume_A3": 14.9, "largest_move_of_the_host_A": 0.58, "guest_Bader_charge_e": -0.83, "segregation_energy_eV": -0.6}}, {"form": "in place of Ni, 2.6 Å from the plane (the tightest site)", "such_places_per_nm2": 5.25, "r²SCAN": {"site_without_the_guest": {"neighbours": "6 Si at a mean 2.33 Å and 4 Ni at a mean 2.67 Å", "Voronoi_volume_A3": 11.3}, "guest_off_that_site_A": 0.89, "guest_to_neighbours_A": {"Ni": [2.17], "Si": [2.17, 2.67]}, "guest_Voronoi_volume_A3": 16.4, "largest_move_of_the_host_A": 1.27, "guest_Bader_charge_e": -0.8, "segregation_energy_eV": -0.46}}], "lowest_form": {"segregation_energy_eV": {"r²SCAN": -1.81, "PBEsol": -1.76, "RPBE": -1.61}, "agreement": "The methods agree on the sign. In r²SCAN, PBEsol and RPBE the boundary binds the guest. They span 0.20 eV, or 11% of the largest."}, "cohesion": {"method": "The cell is parted at the weakest cut that was found for the clean boundary (others may be as weak) by 13 Å of vacuum, with a dipole correction, and relaxed. The change in the work of separation is the guest's energy on the faces less that in its lowest form at the boundary (Rice and Wang's measure), so a positive one strengthens it and a negative one embrittles it. This is ideal brittle parting, with no plasticity, and it matters only as far as the guest gathers there. r²SCAN relaxed 5 of the potential's forms on the faces.", "lab_check": "Too few measurements could be compared to pass or fail our changes to cohesion in conducting compounds. r²SCAN had the right sign for 0 of 2 guests that mechanical tests find to strengthen NiAl's boundaries, or for 2 of 2 with the guest left where the cut finds it. No other compound was checked.", "with_the_guest_in_its_lowest_form_on_or_just_under_either_face": {"form": "1.4 Å beyond the outermost plane of a face that ends in Ni, with one Ni site left empty 2.8 Å away", "r²SCAN": {"site_without_the_guest": {"neighbours": "3 Si at a mean 2.19 Å and 3 Ni at a mean 2.78 Å"}, "guest_off_that_site_A": 2.8, "guest_to_neighbours_A": {"Ni": [2.25], "Si": [2.33]}, "largest_move_of_the_host_A": 0.3, "guest_Bader_charge_e": -0.63, "change_in_work_function_eV": 0.25, "segregation_energy_eV": -7.02}, "change_in_work_of_separation_eV_per_guest": {"r²SCAN": -5.21, "PBEsol": -5.0, "RPBE": -4.84}, "at_this_coverage": {"r²SCAN": {"J_m2": -0.73, "percent_of_the_clean_work": -23.7}}, "agreement": "The methods agree on the sign. In r²SCAN, PBEsol and RPBE it lowers the work of separation of the boundary. They span 0.37 eV, or 7% of the largest."}, "with_the_guest_left_where_that_cut_finds_it": {"form": "2.0 Å beyond the outermost plane of a face that ends in Ni and Si, with one Ni site left empty on the other face", "r²SCAN": {"site_without_the_guest": {"neighbours": "3 Si at a mean 2.22 Å and 4 Ni at a mean 2.64 Å"}, "guest_to_neighbours_A": {"Si": [2.12]}, "largest_move_of_the_host_A": 0.32, "guest_Bader_charge_e": -0.76, "change_in_work_function_eV": 0.22, "segregation_energy_eV": -6.21}, "change_in_work_of_separation_eV_per_guest": {"r²SCAN": -4.39, "PBEsol": -4.13, "RPBE": -4.22}, "at_this_coverage": {"r²SCAN": {"J_m2": -0.62, "percent_of_the_clean_work": -19.9}}, "agreement": "The methods agree on the sign. In r²SCAN, PBEsol and RPBE it lowers the work of this parting, which isn't the easiest. They span 0.26 eV, or 6% of the largest."}}, "structure": {"about": "The lowest form at the boundary, relaxed in r²SCAN, in Å, from the guest outwards. The boundary is normal to z.", "cell": [[10.385, 6.233, 0.0], [-7.94, 6.233, 0.0], [0.0, 0.0, 25.423]], "atoms": "Cl 0.00 0.00 0.00; Ni -1.75 -0.51 1.39; Ni -1.75 -0.51 -1.39; Si 0.57 -1.58 1.57; Si 0.57 -1.58 -1.57; Si -1.07 1.84 1.83; Si -1.07 1.84 -1.83; Si 2.71 1.08 1.15; Si 2.70 1.08 -1.15; Ni 1.28 -3.07 0.00; Ni -0.66 3.29 0.00; Ni 1.18 2.03 2.55; Ni 1.18 2.03 -2.55; Ni 2.14 -0.48 2.75; Ni 2.14 -0.48 -2.76; Ni -1.02 -3.09 1.65; Ni -1.02 -3.09 -1.65; Si -3.44 1.05 1.13; Si -3.45 1.05 -1.14; Si 2.96 -2.21 -1.31; Si 2.96 -2.21 1.30; Si -1.68 -0.11 3.57; Si -1.68 -0.11 -3.57; Ni -0.01 -1.68 3.76; Ni -0.01 -1.68 -3.76; Si -3.20 -2.24 1.33; Si -3.20 -2.24 -1.33; Si 1.07 3.96 1.33; Si 1.07 3.96 -1.33; Si 0.76 0.50 4.28; Si 0.76 0.50 -4.28; Ni -2.81 3.26 1.57; Ni -2.81 3.26 -1.57; Ni 4.40 -0.50 1.31; Ni 4.40 -0.50 -1.31; Ni -0.97 2.05 4.11; Ni -0.97 2.05 -4.11; Ni -3.97 -0.48 2.75; Ni -3.97 -0.48 -2.76; Ni 3.32 3.25 1.59; Ni 3.32 3.25 -1.59; Si 0.76 -4.61 1.66; Si 0.76 -4.61 -1.66; Si 2.27 -2.46 3.90; Si 2.27 -2.46 -3.90; Si -1.42 -3.47 3.88; Si -1.42 -3.47 -3.88; Si 0.45 3.77 3.93; Si 0.45 3.77 -3.93; Si 2.91 2.80 3.85; Si 2.91 2.80 -3.85; Si 5.06 1.71 1.67; Si 5.06 1.71 -1.68; Si -1.68 -5.25 1.13; Si -1.68 -5.25 -1.14; Si 4.42 -0.14 3.52; Si 4.42 -0.14 -3.52; Si -3.21 2.79 3.82; Si -3.21 2.79 -3.82; Ni -4.90 -2.97 0.00; Ni -5.77 0.71 0.00; Ni -3.13 -4.22 2.51; Ni -3.13 -4.22 -2.51; Ni 0.84 -4.21 4.00; Ni 0.84 -4.21 -4.00; Ni 3.01 0.79 5.00; Ni 3.01 0.79 -5.00; Ni -4.95 2.03 2.48; Ni -4.95 2.03 -2.48; Si -5.63 -1.20 1.31; Si -5.63 -1.20 -1.31; Ni -2.14 -1.70 5.27; Ni -2.14 -1.70 -5.27; Ni -3.12 0.80 5.02; Ni -3.12 0.80 -5.02; Si -3.85 -2.45 3.90; Si -3.85 -2.45 -3.90; Si 0.13 -1.38 6.01; Si 0.13 -1.38 -6.02; Ni 6.43 0.74 0.00; Ni 0.87 0.78 6.57; Ni 0.87 0.78 -6.57; Si -1.40 1.54 6.37; Si -1.40 1.54 -6.37; Ni 3.98 -1.70 5.25; Ni 3.98 -1.70 -5.25; Si 6.59 -1.18 1.31; Si 6.59 -1.18 -1.32; Ni 5.14 2.03 4.02; Ni 5.14 2.03 -4.02; Si -5.37 0.51 4.25; Si -5.37 0.51 -4.25; Ni 0.01 3.31 6.21; Ni 0.01 3.31 -6.21; Ni 1.83 -2.92 6.17; Ni 1.83 -2.92 -6.17; Si 2.27 2.54 6.41; Si 2.27 2.54 -6.41; Si 2.58 -0.75 6.76; Si 2.58 -0.75 -6.76; Ni 2.16 4.54 5.28; Ni 2.16 4.54 -5.28; Ni -6.08 -1.65 3.69; Ni -6.08 -1.65 -3.70; Ni 6.12 -1.67 3.69; Ni 6.12 -1.67 -3.69; Ni -1.27 -5.46 5.02; Ni -1.27 -5.46 -5.02; Ni -1.28 -0.45 7.50; Ni -1.28 -0.45 -7.51; Si -3.54 -0.75 6.77; Si -3.54 -0.75 -6.77; Si -2.02 -3.70 6.42; Si -2.02 -3.70 -6.43; Si 0.45 -4.69 6.33; Si 0.45 -4.69 -6.33; Si -3.85 2.55 6.41; Si -3.85 2.55 -6.41; Ni -7.87 -0.56 1.31; Ni -7.87 -0.55 -1.31; Si 4.73 1.54 6.33; Si 4.73 1.54 -6.33; Ni -4.27 -2.92 6.19; Ni -4.27 -2.92 -6.19; Si 6.86 0.49 4.27; Si 6.86 0.49 -4.27; Ni -0.29 -2.95 7.74; Ni -0.29 -2.95 -7.74; Ni -5.25 0.78 6.54; Ni -5.25 0.78 -6.54; Si -5.97 -1.39 5.97; Si -5.97 -1.39 -5.98; Si -7.81 -0.16 3.52; Si -7.81 -0.16 -3.52; Ni -2.13 3.29 7.74; Ni -2.13 3.29 -7.74; Ni 8.25 -0.52 2.78; Ni 8.25 -0.52 -2.78; Si 0.74 5.47 6.78; Si 0.74 5.47 -6.78; Si 6.24 -1.40 5.97; Si 6.24 -1.40 -5.98; Si 0.44 0.32 8.84; Si 0.44 0.32 -8.85; Ni 4.83 -0.45 7.48; Ni 4.83 -0.45 -7.48; Si 1.96 -2.65 8.47; Si 1.96 -2.65 -8.47; Ni 1.85 2.06 8.72; Ni 1.85 2.06 -8.72; Si 0.13 3.58 8.48; Si 0.13 3.58 -8.49; Si -2.03 1.30 8.92; Si -2.03 1.30 -8.92; Ni 3.99 3.29 7.73; Ni 3.99 3.29 -7.73; Ni 2.69 -0.49 9.04; Ni 2.69 -0.49 -9.04; Si -1.71 -2.02 9.22; Si -1.71 -2.02 -9.22; Ni 6.97 0.77 6.55; Ni 6.97 0.77 -6.56; Ni -3.42 -0.49 9.06; Ni -3.42 -0.49 -9.06; Si -4.15 -2.65 8.47; Si -4.15 -2.65 -8.48; Si 4.08 1.29 8.91; Si 4.08 1.29 -8.91; Ni -4.26 2.06 8.72; Ni -4.26 2.06 -8.72; Ni -2.43 -4.18 8.72; Ni -2.43 -4.18 -8.72; Ni 0.57 -1.66 9.96; Ni 0.57 -1.66 -9.96; Si -0.19 -4.94 8.91; Si -0.19 -4.94 -8.91; Si 4.40 -2.01 9.22; Si 4.40 -2.01 -9.22; Ni -0.29 2.06 10.24; Ni -0.29 2.06 -10.24; Si 2.57 4.22 9.21; Si 2.57 4.22 -9.21; Si -5.67 0.31 8.83; Si -5.67 0.31 -8.83; Ni -7.38 -0.45 7.48; Ni -7.38 -0.45 -7.48; Ni 0.86 5.74 9.06; Ni 0.86 5.74 -9.06; Si 6.55 0.31 8.83; Si 6.55 0.31 -8.83; Ni -1.27 4.57 9.96; Ni -1.27 4.57 -9.96; Ni 1.54 -4.17 10.23; Ni 1.54 -4.17 -10.23; Si -0.22 0.08 11.38; Si -0.22 0.08 -11.38; Ni -2.45 0.85 11.16; Ni -2.45 0.85 -11.16; Si 1.93 2.39 11.06; Si 1.93 2.39 -11.06; Ni -5.54 -1.66 9.96; Ni -5.54 -1.66 -9.96; Ni -1.67 -1.63 11.41; Ni -1.67 -1.63 -11.41; Si 2.22 -0.94 11.41; Si 2.22 -0.94 -11.41; Ni 3.66 0.86 11.16; Ni 3.66 0.86 -11.16; Si -2.35 -3.84 11.06; Si -2.35 -3.84 -11.06; Ni 5.82 2.06 10.23; Ni 5.81 2.06 -10.23; Si 0.06 -3.18 11.58; Si 0.06 -3.18 -11.58; Si -4.18 2.39 11.06; Si -4.18 2.39 -11.06; Si -3.88 -0.94 11.41; Si -3.88 -0.94 -11.41; Si -1.77 3.05 11.58; Si -1.77 3.05 -11.58; Ni 4.44 -1.63 11.41; Ni 4.44 -1.63 -11.41; Ni -0.61 -5.38 11.16; Ni -0.61 -5.38 -11.16; Ni 2.61 4.60 11.41; Ni 2.61 4.60 -11.41; Si 0.39 5.29 11.41; Si 0.39 5.29 -11.41; Si 4.34 3.05 11.58; Si 4.34 3.05 -11.58; Si 5.89 0.08 11.38; Si 5.89 0.08 -11.38; Ni 1.47 0.83 12.71; Si -6.33 0.08 11.38; Si -6.33 0.08 -11.38; Ni 0.53 3.36 12.71; Ni 2.36 -2.87 12.71; Ni -4.64 0.83 12.71; Ni -3.75 -2.87 12.71; Ni 7.58 0.83 12.71"}, "run_times": ["relaxations with the learned potential PET-MAD, which propose the guest's sites, 3 runs (96 to 240 atoms): 181 to 605 s each on 16 vCPUs (AMD EPYC).", "r²SCAN relaxation, 5 runs (96 atoms): 98 to 235 s each on 8 vCPUs (AMD EPYC).", "r²SCAN single point, with a search for lower electronic states, in the DFT code, 2 runs (96 atoms): 336 to 508 s each on 8 vCPUs (AMD EPYC).", "PBEsol stresses of the perfect crystal, for its lattice, in the DFT code (8 atoms): 54 s on 16 vCPUs (AMD EPYC).", "PBEsol single point, with a search for lower electronic states, in the DFT code, 2 runs (96 atoms): 228 to 244 s each on 8 vCPUs (AMD EPYC).", "RPBE stresses of the perfect crystal, for its lattice, in the DFT code (8 atoms): 49 s on 16 vCPUs (AMD EPYC).", "RPBE single point, with a search for lower electronic states, in the DFT code, 2 runs (96 atoms): 263 to 277 s each on 8 vCPUs (AMD EPYC).", "r²SCAN relaxation, 4 runs (240 atoms): 13 to 31 s each on one H200.", "r²SCAN relaxation, 15 runs (240 atoms): 174 to 624 s each on 16 vCPUs (AMD EPYC, Intel Xeon).", "r²SCAN single point, with a search for lower electronic states, in the DFT code (240 atoms): 59 s on one H100.", "r²SCAN single point, with a search for lower electronic states, in the DFT code, 10 runs (240 atoms): 53 to 107 s each on one H200.", "PBEsol single point, with a search for lower electronic states, in the DFT code, 2 runs (240 atoms): 796 to 881 s each on 16 vCPUs (AMD EPYC).", "RPBE single point, with a search for lower electronic states, in the DFT code, 2 runs (240 atoms): 749 to 970 s each on 16 vCPUs (AMD EPYC, Intel Xeon).", "PBEsol single point, with a search for lower electronic states, in the DFT code, 3 runs (240 atoms): 41 to 50 s each on one H200.", "RPBE single point, with a search for lower electronic states, in the DFT code, 3 runs (240 atoms): 46 to 49 s each on one H200."]}